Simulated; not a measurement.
{"conductor": "WSi2 (C11b)", "space_group": "I4/mmm (139)", "shape": "a free-standing wire along [110]", "atoms_in_the_bare_cut's_repeat": "W14Si28", "nominal_diameter_nm_at_r²SCAN's_lattice": 1.26, "series": ["The wires of WSi2 (C11b) along [110]", "Conductors' bare wires of about 1.25 nm in diameter"], "about": "The ballistic conductance counts the channels that are open along the current, with the atoms at rest. It's the most that this perfect periodic structure could pass, with ideal contacts, and isn't a resistivity: a real line conducts far less once it's longer than a mean free path, and roughness can scatter its surface's states most.", "method": "Plane-wave PAW DFT in VASP, in r²SCAN, PBEsol, RPBE and PBEsol+SOC, at 450 eV, with the datasets Si and W_sv, about 11 Å of vacuum and no dipole correction. The structure is r²SCAN's, and in PBEsol and RPBE it's scaled evenly to that method's own bulk volume, without being relaxed again. PBEsol+SOC adds spin–orbit coupling to PBEsol's converged potential, without further self-consistency. The self-consistent run, which gives the work function, has a Gaussian smearing of 0.06 eV, and k-points that span 60 Å or more. In its fixed potential we took the bands and their slopes at 54 k-points in r²SCAN, on a mesh that is 3 times as fine near the Fermi level. Our own script then continued each level linearly across its cell of that mesh, found the chemical potential at 300 K, and averaged the number of open channels over the electrons' energies. The bulk's values are calculated likewise, along the same direction. The nominal diameter and cross-section are those of a cylinder that holds the conductor's atoms at the bulk's mean volume for an atom. The excess energy is at 0 K, over as much of the bulk crystal as its atoms make. 1 fΩ m² is 10⁻¹⁵ Ω m², and one quantum is 77.5 µS.", "structure_found_by": "Of the round cuts of about this diameter through the crystal, we took the one that breaks the fewest bonds for its girth and keeps near the formula, by a count of bonds and not by DFT. It keeps r²SCAN's bulk lattice along its axis, in the shortest repeat. PBEsol relaxed all its atoms, both as cut and from a shaken start with no symmetry. The shaken one ended 0.025 eV lower, and r²SCAN then relaxed that. Longer repeats and other packings weren't searched, so it needn't be the lowest form, and a real wire might reconstruct or break up. r²SCAN's relaxation has 0.1 eV of smearing, and k-points that span 40 Å or more. With those it also tried a start with parallel moments and one with mixed signs. The cell is 0.006 eV lower with moments, so it was relaxed again with them, and the other methods start from those. Each method's final run also started from larger moments, whose state is taken, with no further relaxation, if it's over 3 meV lower. Another magnetic order may be lower still.", "tests": "Our sums gave free electrons' exact conductance within 1% in one, two and three dimensions, but they can miscount at a node or a small gap, usually upwards, unless the mesh there is very fine. Several metals' bulk conductances are within about 1% of those that a second code, our DFT code, gave by another method, and CoSi's and CuAl2's within 3%. A finer mesh moved most tested bulks' by at most about 1%. In six wires, of Cu, Ru, Mo, NiAl, CoSi and NbAs, a cutoff of 600 eV, 5 Å more vacuum or denser k-points in the self-consistent run moved r²SCAN's conductance by at most 1.3%, its excess energy by 0.2% and its work function by 0.09 eV (2%). Two other settings matter more. ", "lab_check": "The conductance hasn't been checked against measurements. The work functions missed our check, on 24 clean faces of ten elements, in films of 1.5 nm or more, against Derry, Kern and Worth's recommended values (as arXiv:1902.07811 quotes them). On average r²SCAN's were 0.28 eV (5.9%) off, PBEsol's 0.20 eV (4.2%) and RPBE's 0.41 eV (8.7%), mostly too low, where our mark was 5%. Their changes between faces were 38 to 43% off, against a mark of 35%, though about 89% had the right sign.", "doubts": ["Some of these results are doubtful; see the notes after them."], "results": {"r²SCAN": {"ballistic_conductance_along": {"[110]": {"in_quanta_of_2e2_over_h": 2.51, "per_area_of_the_cross_section_per_fOhm_m2": 0.157, "the_bulk's_per_fOhm_m2": 0.131, "over_the_bulk's": 1.2, "quanta_with_the_chemical_potential_shifted_by_eV": {"-0.2": 2.26, "-0.1": 2.42, "+0.1": 3.36, "+0.2": 3.44}, "percent_in_the_up_spin": 63, "conductivity_over_the_bulk's_if_all_states_had_one_lifetime": 0.265}}, "density_of_states_at_the_chemical_potential_per_eV_and_atom_of_the_conductor": 0.317, "the_bulk's_density_of_states": 0.0638, "work_function_eV": 4.43, "excess_energy_eV_per_atom": 0.682, "excess_energy_per_nominal_surface_J_m2": 2.56, "moments_in_the_atoms'_spheres_muB": {"least": -0.02, "most": 0.68, "sum": 1.22}}, "PBEsol": {"lengths_scaled_by": 0.9988, "ballistic_conductance_along": {"[110]": {"in_quanta_of_2e2_over_h": 3.09, "per_area_of_the_cross_section_per_fOhm_m2": 0.193, "the_bulk's_per_fOhm_m2": 0.138, "over_the_bulk's": 1.41, "quanta_with_the_chemical_potential_shifted_by_eV": {"-0.2": 3.45, "-0.1": 1.35, "+0.1": 3.78, "+0.2": 4.39}, "conductivity_over_the_bulk's_if_all_states_had_one_lifetime": 0.24}}, "density_of_states_at_the_chemical_potential_per_eV_and_atom_of_the_conductor": 0.61, "the_bulk's_density_of_states": 0.073, "work_function_eV": 4.45, "excess_energy_eV_per_atom": 0.728, "excess_energy_per_nominal_surface_J_m2": 2.74, "moments_in_the_atoms'_spheres_muB": "none"}, "RPBE": {"lengths_scaled_by": 1.0097, "ballistic_conductance_along": {"[110]": {"in_quanta_of_2e2_over_h": 2.77, "per_area_of_the_cross_section_per_fOhm_m2": 0.17, "the_bulk's_per_fOhm_m2": 0.133, "over_the_bulk's": 1.28, "quanta_with_the_chemical_potential_shifted_by_eV": {"-0.2": 2.95, "-0.1": 1.84, "+0.1": 3.3, "+0.2": 4.22}, "percent_in_the_up_spin": 58, "conductivity_over_the_bulk's_if_all_states_had_one_lifetime": 0.244}}, "density_of_states_at_the_chemical_potential_per_eV_and_atom_of_the_conductor": 0.526, "the_bulk's_density_of_states": 0.0739, "work_function_eV": 4.31, "excess_energy_eV_per_atom": 0.604, "excess_energy_per_nominal_surface_J_m2": 2.22, "moments_in_the_atoms'_spheres_muB": {"least": -0.01, "most": 0.27, "sum": 0.48}}, "PBEsol+SOC": {"lengths_scaled_by": 0.9988, "ballistic_conductance_along": {"[110]": {"in_quanta_of_2e2_over_h": 2.8, "per_area_of_the_cross_section_per_fOhm_m2": 0.175, "the_bulk's_per_fOhm_m2": 0.132, "over_the_bulk's": 1.33, "quanta_with_the_chemical_potential_shifted_by_eV": {"-0.2": 2.85, "-0.1": 1.89, "+0.1": 2.48, "+0.2": 3.32}, "conductivity_over_the_bulk's_if_all_states_had_one_lifetime": 0.234}}, "density_of_states_at_the_chemical_potential_per_eV_and_atom_of_the_conductor": 0.473, "the_bulk's_density_of_states": 0.073}}, "agreement_on_the_conductance_per_area": {"[110]": {"range_across_methods_as_percent_of_their_mean": 21, "it_is": "above the bulk's in every method"}}, "inside_the_wire": {"about": "In r²SCAN. The shares of the conductance along [110] weigh each state by its projections on the atoms' spheres, which favour d orbitals.", "a_bond_joins_atoms_of_the_ideal_cut_within_A": 3.13, "percent_of_the_bulk's_bonds_lost": 20, "mean_change_in_a_bond's_length_percent": -0.7, "widest_distance_across_between_nuclei_A": 12.3, "percent_of_atoms_that_lost_a_bond": 64, "percent_of_the_conductance_on_those": 81}, "structure_in_r²SCAN": {"repeat_A": [[4.5451, 0.0, 0.0]], "currents'_directions": {"[110]": [1.0, 0.0, 0.0]}, "atoms_A": [["W", -0.025, 5.794, 9.987], ["Si", 2.247, 5.793, 11.287], ["Si", 2.244, 5.797, 8.661], ["W", 2.241, 8.024, 10.023], ["Si", -0.032, 8.03, 11.331], ["Si", -0.034, 5.762, 12.597], ["Si", -0.03, 8.07, 8.707], ["W", 2.255, 3.579, 9.988], ["Si", -0.017, 3.517, 11.297], ["Si", -0.026, 5.791, 7.399], ["Si", 2.23, 8.014, 12.624], ["Si", -0.022, 3.54, 8.694], ["Si", 2.244, 8.097, 7.441], ["Si", 2.24, 3.551, 12.556], ["W", 2.231, 5.767, 13.837], ["Si", 2.268, 3.478, 7.433], ["W", -0.04, 8.02, 13.895], ["W", -0.027, 10.166, 10.051], ["W", 2.244, 5.85, 6.129], ["Si", 2.247, 10.324, 11.325], ["W", -0.025, 3.524, 13.842], ["Si", 2.245, 10.403, 8.811], ["W", -0.03, 8.043, 6.13], ["Si", -0.024, 10.326, 12.591], ["Si", 0.012, 5.759, 15.148], ["W", -0.013, 1.399, 10.004], ["W", -0.012, 3.576, 6.112], ["Si", 2.255, 1.261, 11.286], ["Si", -0.027, 10.348, 7.416], ["Si", 2.3, 1.191, 8.856], ["Si", 2.218, 7.846, 15.307], ["Si", 0.02, 1.229, 12.669], ["W", 2.262, 10.052, 14.026], ["Si", -0.033, 5.804, 4.927], ["Si", 2.25, 3.59, 15.233], ["Si", 0.364, 1.409, 7.406], ["Si", 2.24, 8.264, 4.93], ["W", 2.245, 10.237, 6.308], ["W", 2.305, 1.494, 13.808], ["Si", 2.276, 3.196, 5.112], ["Si", 2.67, 5.732, 16.523], ["Si", -0.01, 10.616, 14.879]], "their_moments_muB": [0.02, 0.0, 0.0, 0.0, 0.0, 0.0, 0.0, 0.02, 0.0, 0.0, 0.0, 0.0, 0.0, -0.02, 0.02, 0.0, 0.05, 0.0, 0.0, 0.0, 0.16, 0.0, -0.01, 0.0, 0.01, 0.02, 0.01, 0.0, 0.0, 0.0, 0.01, -0.01, 0.09, 0.0, -0.01, 0.0, 0.0, 0.04, 0.62, 0.0, 0.03, 0.0]}, "notes_on_the_results": {"doubts": ["It has moments in r²SCAN, unlike the bulk in these runs. r²SCAN tends to overestimate a metal's moments, so they may be too large or spurious.", "The methods differ by over half on the largest moment, which is part of their spread.", "Its moments gain only 6 meV, on few k-points, and weren't checked on denser ones, which removed some such gains in other wires.", "In PBEsol the conductance changes by over half within 0.1 eV of the chemical potential, so a small error in the levels would move it much."]}, "run_times": ["r²SCAN relaxation of a bulk crystal, in VASP, 2 runs (3 atoms): 59 to 133 s each on 16 vCPUs (AMD EPYC, Intel Xeon).", "r²SCAN bands of a bulk crystal, in VASP (3 atoms): 1,541 s on 32 vCPUs (Intel Xeon).", "PBEsol relaxation of a bulk crystal, in VASP, 2 runs (3 atoms): 16 to 63 s each on 16 vCPUs (AMD EPYC, Intel Xeon).", "PBEsol bands of a bulk crystal, in VASP (3 atoms): 377 s on 32 vCPUs (Intel Xeon).", "RPBE relaxation of a bulk crystal, in VASP, 2 runs (3 atoms): 25 to 100 s each on 16 vCPUs (AMD EPYC, Intel Xeon).", "RPBE bands of a bulk crystal, in VASP (3 atoms): 729 s on 32 vCPUs (AMD EPYC).", "PBEsol bands with spin–orbit coupling of a bulk crystal, in VASP (3 atoms): 2,118 s on 32 vCPUs (Intel Xeon).", "PBEsol relaxation of a wire, in VASP, 2 runs (42 atoms): 2,346 to 4,429 s each on 32 vCPUs (Intel Xeon).", "r²SCAN relaxation of a wire, in VASP, 2 runs (42 atoms): 1,015 to 3,151 s each on 32 vCPUs (AMD EPYC).", "r²SCAN single point of a wire, in VASP, 3 runs (42 atoms): 1,081 to 1,364 s each on 32 vCPUs (AMD EPYC, Intel Xeon).", "r²SCAN relaxation of a wire, in VASP, which ended unfinished (42 atoms): 2,278 s on 32 vCPUs (AMD EPYC).", "r²SCAN bands of a wire, in VASP (42 atoms): 6,490 s on 32 vCPUs (AMD EPYC).", "r²SCAN single point of a bulk crystal, in VASP (3 atoms): 229 s on 16 vCPUs (Intel Xeon).", "PBEsol bands of a wire, in VASP (42 atoms): 6,709 s on 32 vCPUs (AMD EPYC).", "PBEsol single point of a wire, in VASP (42 atoms): 1,529 s on 32 vCPUs (AMD EPYC).", "PBEsol single point of a bulk crystal, in VASP (3 atoms): 71 s on 16 vCPUs (Intel Xeon).", "RPBE bands of a wire, in VASP (42 atoms): 4,432 s on 32 vCPUs (AMD EPYC).", "RPBE single point of a wire, in VASP (42 atoms): 1,147 s on 32 vCPUs (AMD EPYC).", "RPBE single point of a bulk crystal, in VASP (3 atoms): 90 s on 16 vCPUs (Intel Xeon).", "PBEsol bands with spin–orbit coupling of a wire, in VASP (42 atoms): 14,437 s on 32 vCPUs (AMD EPYC)."]}